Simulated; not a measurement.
{"formula": "Ag", "space_group": "P6_3/mmc", "property": "lattice thermal conductivity", "of": {"temperature_K": 600}, "method": {"name": "the phonons' Boltzmann equation with three-phonon, four-phonon and isotope scattering but none by electrons, and wave-like tunnelling between branches, on forces from r²SCAN", "program": "The DFT code, phono3py 4.13 and FourPhonon 1.3, with our own scripts for the force constants", "known_error": "In our tests near 300 K, some in PBEsol, crystals that were too anharmonic for this method or had imaginary modes came out at 0.3 to 4 times the measured value."}, "notes": ["In r²SCAN the crystal has no gap, or one of under 0.1 eV. Heat that electrons carry, which is most of a good metal's, is left out, and so is their scattering of phonons. In our test, InAs, InSb and black phosphorus, whose calculated gaps are under 0.1 eV, came within 13% of their measured conductivities. Cu, TiC and θ-TaN came within 15% of the lattice's part in published calculations that have that scattering, but W was 4 times as high. Al was about 2 to 3.5 times as high as published even without it. TiN, HfN, TaC and NbC, which were checked for their high values, were 4 to 9 times as high as published lattice parts.", "The supercells' electrons are smeared by 0.2 eV, which weakens any anomaly that comes from the Fermi surface.", "Wavevectors q are in the reciprocal axes of the conventional cell."], "caution": "Some of these results are doubtful; see the notes after them.", "structure": {"cell": {"a": 2.9, "c": 9.504}, "sites": [["Ag", "2a", 0, 0, 0], ["Ag", "2c", "1/3", "2/3", 0.25]], "relaxed_in": "r²SCAN", "starting_structure": "a calculated one from the Materials Project"}, "values": {"conductivity_W_per_m_K": null}, "ground_state": {"method": "r²SCAN", "program": "dft", "energy_above_hull_meV_per_atom": 0, "magnetic_order": "none"}, "notes_on_the_results": {"notes": ["The conductivity isn't settled, since in displacements as large as thermal motion's at 600 K the cubic forces are 35.0% of the harmonic ones, and we trust force constants of the lattice at rest only up to 30%. The fitted force constants give no imaginary phonon.", "Its phonons' widths are on average 8.6% of their frequencies, where we trust this perturbation theory only up to 8%. Without four-phonon scattering, whose calculated rates are unsure once they are so high, the mean width would be 5.7%. The solution itself came to 1.31 W/(m K), as a mean over directions. That and the figures below may be far off, and count as no values. In our tests, crystals that were too anharmonic mostly came out at 0.4 to 0.9 times their measured conductivities, but CuI at 4 times. The force constants were fitted to the forces in 84 randomly displaced supercells.", "By direction, the solution came to 1.37 W/(m K) in the plane of a and b, and 1.21 along c.", "The heat capacity is 2.38 MJ/(m³ K). In displacements as large as classical thermal motion's, the cubic forces are 35% of the harmonic ones. The strongest bonds set that figure, which says little of a loosely held atom. Over all the modes, most of which carry little heat, the phonons' widths are on average 8.6% of their frequencies, and would be 5.7% without four-phonon scattering. Four-phonon collisions make 31% of the scattering of those that carry the heat.", "Half of the heat is carried by phonons below 78 cm⁻¹, and nine tenths below 121, in a spectrum that reaches 164. Half is carried by free paths of over 1.9 nm, in modes that hold 7.9% of the heat capacity. Half is carried by phonons that are faster than 1.6 km/s, and half by those that live longer than 0.94 ps. These medians follow whichever modes still carry the heat, so more scattering can raise them.", "By frequency, in steps of 20 cm⁻¹ from zero, the shares of the heat are 5, 19, 13, 15, 21, 17 and 8%, with 3% above 140. By branch, counted from the lowest at each wavevector, the first 6 carry 11, 13, 18, 8, 9 and 5%, and the other 6 together 36%.", "These are the 8 modes with the largest shares of the heat on this mesh of 3,703 wavevectors, each with its number of equivalent wavevectors, its frequency, speed and lifetime, and their joint share: branch 3 at q = (1/23, 0, 1/7), ×12, 28 cm⁻¹, 3.6 km/s, 11 ps, 3.8%; branch 3 at q = (1/23, 0, 0), ×6, 22 cm⁻¹, 3.7 km/s, 15 ps, 3.2%; branch 3 at q = (0, 0, 1/7), ×2, 20 cm⁻¹, 4.0 km/s, 18 ps, 1.4%; branch 2 at q = (1/23, 0, 1/7), ×12, 15 cm⁻¹, 2.0 km/s, 11 ps, 1.2%; branch 3 at q = (1/23, 1/23, 1/7), ×12, 40 cm⁻¹, 3.1 km/s, 4.8 ps, 1.0%; branch 5 at q = (1/23, 0, 2/7), ×12, 43 cm⁻¹, 3.6 km/s, 3.5 ps, 0.9%; branch 3 at q = (2/23, 0, 1/7), ×12, 46 cm⁻¹, 3.4 km/s, 3.4 ps, 0.8%; branch 3 at q = (1/23, 1/23, 0), ×6, 37 cm⁻¹, 3.3 km/s, 5.8 ps, 0.7%. The modes nearest Γ also stand for the longer waves that the mesh misses, so their shares, and those of the lowest frequencies, depend on the mesh. The four-phonon rates are sampled at random, so the lifetime and share of a mode that is scattered mostly that way can be far off.", "It would be 60% higher without four-phonon scattering, the same with one isotope of each element, and 6% lower by relaxation times, which treat every collision as resisting the flow. Tunnelling between modes gives 13% of it, or 0.17 W/(m K), which is left out of the shares of the heat above. Tunnelling isn't calculated again for any figure in grains, with one isotope or without four-phonon scattering. Our own correction for the longest sound waves, which phono3py's mesh samples poorly, gives 4% of the conductivity. In grains of 100 nm, whose walls scatter every phonon, it is 1.24 W/(m K), or 95% as much.", "At 600 K its phonons are strongly damped. Heat then also shifts their frequencies, which is left out, and can change the value by a third or more.", "A separate calculation of its harmonic spectrum, by frozen waves, found no imaginary mode at its own wavevectors."]}, "run_times": {"this_property": ["Drawing of randomly displaced supercells: 1 s on 4 vCPUs (AMD EPYC).", "r²SCAN single point, 88 runs: from 10 s (16 atoms, 75 k-points) to 64 s (32 atoms, 96 k-points) on 16 vCPUs, summing to 34 min.", "phono3py and FourPhonon, phonon Boltzmann transport with three-phonon scattering and randomly sampled four-phonon processes, after a fit of force constants to given forces (4 atoms, 3,703 three-phonon q-points): 3.1 min on 16 vCPUs (Intel Xeon).", "Together these used 9.9 vCPU-hours."]}}